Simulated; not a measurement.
{"formula": "MnTa2O6", "space_group": "P4_2/mnm", "property": "phonon spectrum", "method": {"name": "harmonic phonons by finite displacements in r²SCAN+U", "program": "The DFT code for the forces and phonopy 4.13 for the interpolation, with our own scripts for the force constants and sums", "known_error": "In our tests of r²SCAN on magnetic insulators, mostly with a U, the highest optical frequency at Γ, without any longitudinal shift, was typically 1% from the measured one and at worst 35% (17 crystals), and the entropy, which lacks the spins' part, up to 22% too low (4)."}, "notes": ["The force constants are from frozen waves at 8 distinct wavevectors, on a superlattice that is at least 9 Å across.", "Its magnetic state has less symmetry than its space group, as has any distortion that comes with it, which can split modes, and where it makes two kinds of one named point, the softer is listed.", "The LO–TO splitting is from Born charges and ε∞ found by perturbation theory with PBEsol+U, on the crystal as relaxed in PBEsol+U, with a U of 3.9 eV on Mn, so the longitudinal modes and the highest frequency are less sure than the rest.", "On a superlattice under 10 Å across the displacements may be off by 5% or more, since it has few of the long waves on which they rest.", "The sums over the modes are given whether or not the crystal survives to each temperature, and leave out anharmonicity, thermal expansion and the spins' part.", "An instability between the calculated wavevectors could be missed, as could a weak one to a uniform strain.", "The Debye temperature is that of a Debye spectrum with the same mean frequency, and can lie far from the usual one, which rests on the sound waves.", "The dispersion's lines are in the reciprocal axes of the conventional cell, and run from Γ up to the wave that doubles the primitive cell. A point with * is interpolated, which is least sure for the lowest branches, and can make a real mode imaginary. At ζ = 0 the longitudinal modes have their shift for that direction. On a superlattice under 10 Å across, a low mode with * can be off by half or more, as one was in our test of HfVGe. The moments make some equivalent directions unlike. Each line is only one of those, and its indices don't say which.", "The values leave out spin–orbit coupling.", "The remaining notes are on the crystal's structure and ground state.", "In our tests on oxides of divalent Mn or Ni, the gap in r²SCAN with a U was mostly too narrow, by up to 1.8 eV.", "r²SCAN+U can choose the wrong magnetic order, or give one to a crystal that really has none."], "values": {"has_imaginary_modes": false, "highest_frequency_cm-1": 882, "optical_frequencies_at_gamma_cm-1": [37, 37, 110, 110, 113, 128, 172, 172, 185, 187, 187, 205, 206, 206, 212, 230, 230, 237, 241, 245, 245, 252, 276, 292, 292, 296, 390, 390, 400, 413, 414, 414, 433, 444, 446, 446, 500, 500, 506, 533, 556, 556, 563, 563, 601, 619, 679, 681, 699, 861, 882], "frequencies_at_zone_boundary_cm-1": {"Z": [33, 33, 52, 52, 97, 97, 115, 115, 146, 146, 166, 166, 171, 171, 177, 177, 228, 228, 233, 233, 238, 238, 263, 263, 270, 270, 292, 292, 390, 390, 413, 413, 422, 422, 424, 424, 452, 452, 495, 495, 503, 503, 553, 553, 566, 566, 610, 610, 680, 680, 701, 701, 878, 878], "M": [34, 34, 56, 56, 89, 89, 94, 94, 137, 137, 182, 182, 207, 207, 220, 220, 230, 230, 246, 246, 259, 259, 306, 306, 310, 310, 324, 324, 337, 337, 346, 346, 386, 386, 419, 419, 433, 433, 451, 451, 494, 494, 511, 511, 557, 557, 560, 560, 671, 671, 814, 814, 827, 827], "A": [34, 34, 64, 64, 91, 91, 128, 128, 139, 139, 179, 179, 182, 182, 212, 212, 220, 220, 235, 235, 269, 269, 311, 311, 314, 314, 324, 324, 349, 349, 369, 369, 392, 392, 404, 404, 414, 414, 477, 477, 491, 491, 495, 495, 554, 554, 565, 565, 671, 671, 818, 818, 822, 822], "X": [60, 60, 108, 108, 113, 113, 124, 124, 129, 129, 154, 154, 182, 182, 216, 216, 227, 227, 251, 251, 258, 258, 264, 264, 286, 286, 310, 310, 360, 360, 370, 370, 393, 393, 397, 397, 455, 455, 463, 463, 513, 513, 546, 546, 584, 584, 609, 610, 661, 661, 806, 806, 831, 831], "R": [70, 70, 90, 90, 116, 116, 126, 126, 147, 147, 161, 161, 182, 182, 208, 208, 224, 224, 226, 226, 240, 240, 265, 265, 286, 286, 326, 326, 364, 364, 377, 377, 384, 384, 413, 413, 438, 438, 488, 488, 503, 503, 549, 549, 575, 575, 610, 610, 662, 662, 812, 812, 824, 824]}, "dispersion_cm-1": {"(ζ, 0, 0)": {"ζ = 0": [0, 0, 0, 37, 37, 110, 111, 113, 128, 172, 172, 185, 187, 190, 205, 206, 212, 230, 230, 237, 241, 243, 245, 252, 276, 291, 291, 296, 349, 390, 390, 400, 413, 414, 417, 433, 444, 446, 446, 500, 506, 533, 543, 556, 563, 563, 601, 619, 679, 681, 699, 771, 861, 882], "ζ = 1/4*": [45, 61, 62, 78, 92, 104, 112, 113, 152, 153, 160, 167, 168, 201, 208, 220, 223, 230, 232, 241, 250, 252, 253, 274, 275, 288, 292, 295, 360, 372, 374, 389, 401, 404, 414, 419, 446, 454, 455, 471, 521, 523, 527, 556, 571, 587, 597, 612, 668, 674, 747, 793, 846, 866], "ζ = 1/2": [60, 60, 108, 108, 113, 113, 124, 124, 129, 129, 154, 154, 182, 182, 216, 216, 227, 227, 251, 251, 258, 258, 264, 264, 286, 286, 310, 310, 360, 360, 370, 370, 393, 393, 397, 397, 455, 455, 463, 463, 513, 513, 546, 546, 584, 584, 609, 610, 661, 661, 806, 806, 831, 831]}, "(ζ, ζ, 0)": {"ζ = 0": [0, 0, 0, 37, 37, 110, 111, 113, 128, 172, 172, 185, 187, 190, 205, 206, 212, 230, 230, 237, 241, 243, 245, 252, 276, 291, 291, 296, 349, 390, 390, 400, 413, 414, 417, 433, 444, 446, 446, 500, 506, 533, 543, 556, 563, 563, 601, 619, 679, 681, 699, 771, 861, 882], "ζ = 1/4*": [49, 57, 59, 76, 101, 115, 115, 123, 125, 153, 159, 165, 182, 200, 209, 223, 236, 240, 242, 248, 254, 256, 268, 280, 280, 281, 291, 310, 345, 363, 363, 379, 397, 400, 414, 420, 433, 444, 465, 481, 504, 510, 525, 559, 564, 565, 583, 600, 649, 682, 774, 811, 838, 859], "ζ = 1/2": [34, 34, 56, 56, 89, 89, 94, 94, 137, 137, 182, 182, 207, 207, 220, 220, 230, 230, 246, 246, 259, 259, 306, 306, 310, 310, 324, 324, 337, 337, 346, 346, 386, 386, 419, 419, 433, 433, 451, 451, 494, 494, 511, 511, 557, 557, 560, 560, 671, 671, 814, 814, 827, 827]}, "(0, 0, ζ)": {"ζ = 0": [0, 0, 0, 37, 37, 110, 110, 113, 128, 172, 172, 185, 187, 187, 205, 206, 206, 212, 230, 230, 237, 244, 245, 245, 252, 291, 291, 296, 390, 390, 400, 413, 414, 414, 433, 444, 446, 446, 495, 500, 500, 506, 556, 556, 563, 563, 601, 619, 679, 681, 690, 699, 872, 882], "ζ = 1/4*": [25, 25, 42, 42, 62, 106, 106, 123, 132, 165, 165, 167, 181, 181, 184, 208, 217, 217, 232, 232, 233, 242, 242, 263, 263, 287, 292, 292, 390, 390, 407, 414, 414, 417, 430, 437, 449, 449, 498, 498, 498, 505, 554, 554, 565, 565, 604, 616, 679, 681, 694, 701, 874, 881], "ζ = 1/2": [33, 33, 52, 52, 97, 97, 115, 115, 146, 146, 166, 166, 171, 171, 177, 177, 228, 228, 233, 233, 238, 238, 263, 263, 270, 270, 292, 292, 390, 390, 413, 413, 422, 422, 424, 424, 452, 452, 495, 495, 503, 503, 553, 553, 566, 566, 610, 610, 680, 680, 701, 701, 878, 878]}}, "density_of_states": {"bin_width_cm-1": 50, "percent_of_modes": [1, 8, 9, 8, 12, 11, 4, 9, 9, 5, 6, 7, 2, 4, 0, 1, 4, 1]}, "mean_frequency_cm-1": 356, "mean_frequency_by_element_cm-1": {"Mn": 191, "Ta": 168, "O": 446}, "debye_temperature_of_the_mean_frequency_K": 683, "widest_gap_cm-1": 28, "branch_groups": [{"branches": 48, "range_cm-1": [0, 619], "kinetic_energy_percent": {"O": 63, "Ta": 25, "Mn": 12}}, {"branches": 2, "range_cm-1": [647, 682], "kinetic_energy_percent": {"O": 98}}, {"branches": 4, "range_cm-1": [690, 882], "kinetic_energy_percent": {"O": 98}}], "zero_point_energy_meV_per_atom": 66.2, "vibrational_free_energy_meV_per_atom": {"50 K": 66, "100 K": 64, "200 K": 55, "298 K": 38, "600 K": -51, "1000 K": -223}, "vibrational_entropy_J_per_K_mol_atoms": {"50 K": 1.5, "100 K": 5.2, "200 K": 13.2, "298 K": 20.1, "600 K": 35.0, "1000 K": 47.2}, "isochoric_heat_capacity_J_per_K_mol_atoms": {"50 K": 3.1, "100 K": 8.0, "200 K": 15.3, "298 K": 19.1, "600 K": 23.1, "1000 K": 24.2}, "isochoric_specific_heat_at_298_K_J_per_g_K": 0.335, "mean_on_site_force_constant_N_per_m": {"Mn": 136, "Ta": 447, "O": 222}, "rms_displacement_along_one_axis_at_298_K_Å": {"Mn": 0.079, "Ta": 0.068, "O": 0.077}, "rms_displacement_along_one_axis_at_0_K_Å": {"Mn": 0.043, "Ta": 0.029, "O": 0.055}, "rms_displacement_by_axis_at_298_K_Å": {"Mn": {"c": 0.066, "perpendicular to c": 0.084}, "Ta": {"c": 0.059, "perpendicular to c": 0.071}, "O": {"c": 0.072, "perpendicular to c": 0.079}}}, "structure": {"cell": {"a": 4.78, "c": 9.316}, "sites": [["Mn", "2a", 0, 0, 0], ["Ta", "4e", 0, 0, 0.3324], ["O", "4f", 0.315, 0.315, 0], ["O", "8j", 0.2929, 0.2929, 0.3182]], "relaxed_in": "r²SCAN+U (U = 1.7 eV on Mn)", "starting_structure": "a guess, made by putting other elements into another crystal's structure, and relaxing or resizing it with learned potentials"}, "ground_state": {"method": "r²SCAN+U", "program": "dft", "energy_above_hull_meV_per_atom": 10, "magnetic_order": "antiferromagnetic"}, "notes_on_the_results": {"notes": ["The optical frequencies at Γ are without the shift of the longitudinal modes, which takes none above the highest.", "The zone's boundary is listed only where a wave doubles the cell. The softest mode there has 92% of its kinetic energy on Ta, and moves the atoms mostly perpendicular to c. Ta moves furthest.", "The forces are those of its calculated antiferromagnetic order at 0 K.", "The remaining notes are on the crystal's structure and ground state.", "The crystal's relaxation began in space group P2_1/c with 18 atoms in the primitive cell, and ended within 0.03 Å of the higher symmetry of space group P4_2/mnm.", "The crystal lies 10 meV per atom above another structure of this formula, a measured one (COD 8103683) in space group Pbcn."]}, "run_times": {"this_property": ["r²SCAN+U single point, 132 runs (spin-polarised): from 27 s (36 atoms, 64 k-points) to 3.7 min (72 atoms, 32 k-points) on 16 vCPUs, summing to 3.1 h.", "PBEsol+U single point (36 atoms, 24 k-points, spin-polarised): 26 s on 4 vCPUs (Intel Xeon).", "PBEsol+U single point (36 atoms, 90 k-points, spin-polarised): 49 s on 16 vCPUs (Intel Xeon).", "PBEsol+U relaxation (36 atoms, 24 k-points, spin-polarised, 5 steps): 19 s on 16 vCPUs (Intel Xeon).", "PBEsol+U single point with band energies, 2 runs (36 atoms, 90 k-points, spin-polarised): 41 s (bands at 4 k-points) and 2.2 min (bands at 59 k-points) on 16 vCPUs (Intel Xeon).", "PBEsol+U DFPT permittivity and Born charges with their ground state (36 atoms, 32 k-points, further k-points of its own for the field's response, spin-polarised): 89 s on 16 vCPUs (Intel Xeon).", "phonopy, phonon spectrum and thermal properties from given force constants (18 atoms): 5 s on 4 vCPUs (AMD EPYC).", "phonopy, phonon density of states from given force constants (18 atoms): 3 s on 4 vCPUs (AMD EPYC).", "phonopy, phonon dispersion from given force constants (18 atoms): 2 s on 4 vCPUs (AMD EPYC).", "Together these used 52 vCPU-hours."]}}